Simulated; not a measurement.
{"formula": "K6Mn3Br14", "space_group": "P3", "property": "magnetic ordering temperature, exchange couplings and magnons", "method": {"name": "r²SCAN+U+rVV10 (U = 1.7 eV on Mn) fit to collinear orders' energies, with a classical Monte Carlo", "program": "The DFT code and UppASD 6.0.2", "known_error": "On oxides and fluorides with a U it was mostly too low, and came within a quarter of the measured ordering temperature for 7 of 9 in our first test but only 1 of 11 in a second, where it gave 0.1 to 2 times the measured one, and it was far too high for a ferromagnetic iodide."}, "notes": ["These values belong to the calculated collinear order, which may well not be the real one, and another order would have others.", "The couplings are from the energies of collinear orders, with the relaxed crystal held. 15 runs were made, in cells of up to 46 atoms. The k-meshes have 36 to 72 points.", "The Curie–Weiss temperature is much rougher than an ordering temperature, and can have the wrong sign where couplings compete.", "A coupling's neighbours are the number of such pairs that an atom of its first site has, on average.", "With a U the couplings and magnons may still be too strong. Classical spins order too low, which can hide that in the temperature.", "An element's sites are numbered as they come in the structure.", "The remaining notes are on the crystal's structure and ground state.", "In our tests on five chlorides and bromides, the gap in r²SCAN with a U was up to 1.5 eV too narrow.", "r²SCAN+U+rVV10 can choose the wrong magnetic order, or give one to a crystal that really has none."], "caution": "The crystal's structure or ground state is in some doubt; see the notes after the results.", "structure": {"cell": {"a": 11.341, "c": 6.83}, "sites": [["K", "3d", 0.045, 0.4801, 0], ["K", "3d", 0.284, 0.1967, 0.506], ["Mn", "1a", 0, 0, 0.0814], ["Mn", "1b", "1/3", "2/3", 0.5835], ["Mn", "1c", "2/3", "1/3", 0.7248], ["Br", "1a", 0, 0, 0.7178], ["Br", "1b", "1/3", "2/3", 0.2182], ["Br", "3d", 0.0707, 0.2325, 0.2155], ["Br", "3d", 0.1876, 0.7567, 0.7172], ["Br", "3d", 0.4595, 0.253, 0.9365], ["Br", "3d", 0.5335, 0.1266, 0.5168]], "relaxed_in": "r²SCAN+U+rVV10 (U = 1.7 eV on Mn)", "starting_structure": "a calculated one from the Alexandria database"}, "values": {"curie_temperature_K": 21, "mean_field_temperature_K": 31, "curie_weiss_temperature_K": 18, "model_keeps_the_order": true, "magnon_bandwidth_meV": 9.5, "spin_wave_stiffness_meV_Å2": 21, "exchange_stiffness_pJ_per_m": 0.14, "mean_spins_with_what_they_induce_μB": {"Mn1": 5.0, "Mn2": 5.0, "Mn3": 3.0}, "chief_couplings": [{"pair": "Mn2–Mn3", "distance_Å": 6.62, "neighbours": 3, "J_meV": 0.38}, {"pair": "Mn2–Mn3", "distance_Å": 8.79, "neighbours": 3, "J_meV": 0.2}, {"pair": "Mn1–Mn1", "distance_Å": 6.83, "neighbours": 2, "J_meV": -0.22}, {"pair": "Mn2–Mn2", "distance_Å": 6.83, "neighbours": 2, "J_meV": -0.1}, {"pair": "Mn3–Mn3", "distance_Å": 6.83, "neighbours": 2, "J_meV": -0.18}, {"pair": "Mn1–Mn3", "distance_Å": 6.99, "neighbours": 3, "J_meV": 0.66}, {"pair": "Mn1–Mn3", "distance_Å": 7.89, "neighbours": 3, "J_meV": 2.07}, {"pair": "Mn1–Mn2", "distance_Å": 7.38, "neighbours": 3, "J_meV": -0.03}]}, "ground_state": {"method": "r²SCAN+U+rVV10", "program": "dft", "energy_above_hull_meV_per_atom": 53, "magnetic_order": "ferromagnetic", "kind_of_order_is_decided_in_this_method": false}, "notes_on_the_results": {"notes": ["They are fitted to E = −Σ J e·e over pairs of unit vectors, so a positive J favours parallel spins. There are 9 couplings, out to 8.8 Å, which take in those of longer bonds. Of the couplings, 1 is too small to tell from none, and taken as none. The fit misses the energies by 0.04 meV per spin, where those energies span 6.7 meV per spin. In this method it is a metal, whose couplings can reach much further than these cells show, so the fit is rougher than an insulator's.", "All of one atom's couplings add up to: Mn1 +7.65, Mn2 +1.45, Mn3 +9.58 meV.", "In the model this order is stable against every small turn, so no spiral, canting or other order lies lower.", "The magnons are from linear spin-wave theory without anisotropy. Their stiffness is the geometric mean of three principal values that run from 9.0 to 32 meV Å². The higher magnons would be broadened by the electrons' spin flips.", "With the same couplings, quantum spins that all had one S would have mean-field and Curie–Weiss temperatures (S + 1)/S times as large as these classical ones. But the model's moments differ in size, and if the real spins do too, no such factor holds.", "The remaining notes are on the crystal's structure and ground state.", "The magnetic order is undecided, since the lowest states are too close to rank with confidence.", "The Mn ions lie on a symmetry axis and, by a rough count from the net moment, may have their d level partly filled, and no run started from a Jahn–Teller distortion that alternates from ion to ion. So r²SCAN+U+rVV10 could have missed a gap that needs such a distortion, or an order of the orbitals or charges."]}, "run_times": {"this_property": ["r²SCAN+U+rVV10 single point, 15 runs (spin-polarised): from 34 s (23 atoms, 72 k-points) to 1.8 min (46 atoms, 36 k-points) on 16 vCPUs (Intel Xeon), summing to 17 min.", "UppASD, classical Heisenberg Monte Carlo temperature scan with the model's ground state and spin waves (3 spins and 18 couplings per cell, supercells of some thousands of spins): 18 s on 16 vCPUs (AMD EPYC).", "Together these used 4.6 vCPU-hours."]}}